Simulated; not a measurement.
{"formula": "Pb2Mn3O8", "space_group": "C2/m", "property": "electric field gradients and quadrupole couplings", "method": {"name": "r²SCAN+U+rVV10 (U = 1.7 eV on Mn)", "program": "dft", "known_error": "In our tests on 74 crystals, none a known magnet or with a U, 83 quadrupole couplings lay typically 10% from the measured ones, but small ones can be far off, and in four salts with nearly degenerate d orbitals Fe's Mössbauer splittings were mostly 1.6 to 3 times too large."}, "notes": ["The gradients are for atoms at rest. Vzz is the tensor's principal value of largest size. A coupling is the size of eQVzz/h, for the isotope's tabulated quadrupole moment Q (Stone, IAEA, INDC(NDS)-0833, 2021). A site's number counts its element's sites in the structure's order.", "Spin–orbit coupling is left out, which can move the gradients at and beside Pb. In our tests it moved some heavy elements' by next to nothing, and Bi's in Bi₂Se₃ by over half.", "We haven't compared a gradient at Pb with measurement, so the known error doesn't cover it.", "The gradients are those of the magnetic state, whose order, uneven filling of the orbitals or slight distortion can give a site a gradient or an asymmetry that the structure's symmetry forbids. Where it makes a site's atoms differ, the largest is given. An NQR line leaves out the hyperfine field of that order, which would split it.", "The remaining notes are on the crystal's structure and ground state.", "In our tests on oxides, the gap in r²SCAN with a U missed measured ones by 0.5 eV on average, and was about as often too wide as too narrow.", "r²SCAN+U+rVV10 can choose the wrong magnetic order, or give one to a crystal that really has none."], "structure": {"cell": {"a": 12.397, "b": 5.797, "c": 4.986, "beta": 109.56}, "sites": [["Pb", "4i", 0.3003, 0, 0.8361], ["Mn", "2a", 0, 0, 0], ["Mn", "4h", 0, 0.2537, 0.5], ["O", "4i", 0.0842, 0, 0.3987], ["O", "4i", 0.4071, 0, 0.5381], ["O", "8j", 0.0861, 0.2269, 0.89]], "relaxed_in": "r²SCAN+U+rVV10 (U = 1.7 eV on Mn)", "starting_structure": "a calculated one, made by putting other elements into a structure from the Materials Project or the Crystallography Open Database and relaxing it with the learned potential PET-OMat"}, "values": {"sites": {"Pb": {"Vzz_1e21_V_per_m2": -26.0, "asymmetry": 0.19}, "Mn1": {"Vzz_1e21_V_per_m2": 3.46, "asymmetry": 0.46, "Vzz_axis": "at 81° to its shortest bond (to O)", "isotope": "55Mn", "quadrupole_coupling_size_MHz": 27.6, "highest_NQR_line_MHz": 7.98}, "Mn2": {"Vzz_1e21_V_per_m2": -3.48, "asymmetry": 0.79, "Vzz_axis": "towards a neighbouring O", "isotope": "55Mn", "quadrupole_coupling_size_MHz": 27.8, "highest_NQR_line_MHz": 7.61}, "O1": {"Vzz_1e21_V_per_m2": -3.13, "asymmetry": 0.16, "isotope": "17O", "quadrupole_coupling_size_MHz": 1.94, "highest_NQR_line_MHz": 0.579}, "O2": {"Vzz_1e21_V_per_m2": -8.99, "asymmetry": 0.04, "isotope": "17O", "quadrupole_coupling_size_MHz": 5.57, "highest_NQR_line_MHz": 1.67}, "O3": {"Vzz_1e21_V_per_m2": -8.52, "asymmetry": 0.13, "isotope": "17O", "quadrupole_coupling_size_MHz": 5.27, "highest_NQR_line_MHz": 1.58}}}, "ground_state": {"method": "r²SCAN+U+rVV10", "program": "dft", "energy_above_hull_meV_per_atom": 0, "magnetic_order": "ferromagnetic"}, "notes_on_the_results": {"notes": ["By Löwdin's projections, Mn1's d orbitals hold 4.97 electrons, and dxy + dx²−y² − (dxz + dyz)/2 − dz² is +0.03, with z along the axis of Vzz; Mn2's d orbitals hold 4.97 electrons, and dxy + dx²−y² − (dxz + dyz)/2 − dz² is −0.05, with z along the axis of Vzz. These counts move charge from anions to cations, so they compare only between sites with like neighbours, and to about 0.03 electron. A positive imbalance makes Vzz more positive, but uneven p orbitals, which aren't counted, often outweigh it."]}, "run_times": {"this_property": ["r²SCAN+U+rVV10 single point with electric field gradients (13 atoms, 240 k-points, spin-polarised): 18 s on 16 vCPUs (Intel Xeon).", "r²SCAN+U+rVV10 single point (13 atoms, 240 k-points, spin-polarised): 42 s on 16 vCPUs (Intel Xeon).", "Together these used 16 vCPU-minutes."]}}